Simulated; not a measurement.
{"formula": "In2Ir2O7", "space_group": "Fd-3m", "property": "optical response and colour of a metal", "method": {"name": "r²SCAN", "program": "dft", "known_error": "In our tests on 21 metals, its reflectance near 633 nm missed the measured one by 4 percentage points in the median, but by 19 to 28 in copper, TiN and AuAl₂, and in an earlier test by 38 in VN."}, "notes": ["The spectrum is that of independent particles, without local fields or spin–orbit coupling. The free electrons' damping isn't calculated, but taken as 0.1 eV. The transitions between bands are smeared by 0.1 eV, and their lifetimes, which would smooth peaks and dips, are left out.", "A reflectance is a flat surface's at normal incidence, and the colour is that of its mirror reflection in daylight. They and ε are means over polarisations. The film is free-standing and has that mean ε, and the sunlight is AM1.5G. The sphere is far smaller than the wavelength, and a value for a range is a mean over photon energy.", "These are the figures of the magnetic order that is given, and can change much with that order. The plasma energy and colour can be far off if the moments are false.", "The lowest plasmon is taken as the first energy at which ε₁ rises through zero with an ε₂ under 2, or under 5 if that zero is sharp. The strongest peak of energy loss can lie far higher.", "The remaining notes are on the crystal's structure and ground state.", "Without a U, r²SCAN can turn an insulating oxide or halide with moments into a metal.", "The magnetic orders were compared without spin–orbit coupling, which is strong on Ir, and can change which is lowest.", "r²SCAN can give a metal moments that are too large, or that the real one lacks, and can choose the wrong order."], "caution": "The crystal's structure or ground state is in some doubt; see the notes after the results.", "values": {"unscreened_plasma_energy_of_free_electrons_eV": 1.36, "lowest_plasmon_eV": 1.27, "interband_onset_eV": null, "width_of_clear_window_above_plasmon_eV": 0.0, "reflectance_percent": {"450 nm": 23, "550 nm": 20, "633 nm": 16, "650 nm": 16}, "permittivity_at_633_nm": {"ε1": 5.6, "ε2": 0.09}, "interband_ε2": {"0.5 eV": 25, "0.75 eV": 10, "1 eV": 4.9, "1.25 eV": 1.2, "1.5 eV": 0.12, "2 eV": 0.09, "3 eV": 2.1, "5 eV": 7.2}, "colour_CIELAB": {"L*": 51, "a*": -3, "b*": -7, "C*": 7}, "sunlight_absorbed_by_an_opaque_piece_percent": 75, "daylight_through_a_10_nm_film_percent": 86, "absorption_of_a_small_sphere_in_water_um2_per_um3": {"400 to 700 nm": 1.7, "700 to 1350 nm": 9.8}, "mean_interband_ε2_from_800_to_2500_nm": 6.6}, "structure": {"origin_choice": 2, "cell": {"a": 10.007}, "sites": [["In", "16c", 0, 0, 0], ["Ir", "16d", 0.5, 0.5, 0.5], ["O", "8a", 0.125, 0.125, 0.125], ["O", "48f", 0.4117, 0.125, 0.125]], "relaxed_in": "r²SCAN", "starting_structure": "a calculated one from the Alexandria database"}, "ground_state": {"method": "r²SCAN", "program": "dft", "energy_above_hull_meV_per_atom": 42, "magnetic_order": "ferromagnetic"}, "notes_on_the_results": {"notes": ["With the transitions between bands, the lowest plasmon lies at 1.27 eV, where the mean ε₁ rises through zero and ε₂, with the free electrons' part, is 1.1.", "Up to 8 eV, the mean ε₂ of the transitions between bands has local peaks of 8.4 at 4.5 eV and 7.5 at 6.6 eV. It is already over 1 at 0.3 eV, the lowest energy that is looked at, so no onset is given. But it falls under 1 higher up. Counting only energies below 5 eV, it stays there longest from 1.27 eV, and that stretch ends at 2.40 eV. It is over 1 at the plasmon, so no clear window, in which it would stay under 1, opens there.", "Between 0.5 and 5 eV, a small sphere of it in water absorbs with its most prominent peak at 1.15 eV, where its cross-section for each volume is 28 μm² per μm³ and ε is −1.5 + 2.9i. By 5 eV that cross-section has risen further, to 45. The sphere's plasmon needs ε₁ near −3.5 and a small ε₂.", "The remaining notes are on the crystal's structure and ground state.", "The Ir ions lie on a symmetry axis and, by a rough count from the net moment, may have their d level partly filled. Uniform strains that split it led to no clearly lower state, but no run started from a Jahn–Teller distortion that alternates from ion to ion. So r²SCAN could have missed a gap that needs such a distortion, or an order of the orbitals or charges."]}, "run_times": {"this_property": ["r²SCAN single point with independent-particle optics (22 atoms, 8×8×8 k-mesh, 102 empty bands, spin-polarised): 15 min on 16 vCPUs (AMD EPYC)."]}}